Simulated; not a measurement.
{"formula": "Al2SiO", "space_group": "I-42d", "property": "relaxed structure and formation energy", "method": {"name": "r²SCAN", "program": "dft", "known_error": "On compounds other than oxides and halides in our tests, it missed measured formation enthalpies by 0.06 eV per atom and volumes by 1.6% on average. Its competing phases and elements may have used one too. Put on one zero, their energies agreed within 0.13 meV per atom in nine of ten, but about one magnetic run in fifty ended in another state."}, "notes": ["The hull is built from a list of measured and predicted phases of these elements, in the same method. Most of those were relaxed by a learned potential and then loosely by DFT, which in a few left the potential's cell as it was.", "The states at the Fermi level are averaged over about 0.1 eV.", "The formation energy is relative to fcc Al, diamond Si and O₂ molecules.", "Our list of phases has no other structure of this formula, so none was compared."], "caution": "Some of these results are doubtful; see the notes after them.", "structure": {"cell": {"a": 4.881, "c": 10.397}, "sites": [["Al", "8d", 0.3343, 0.25, 0.125], ["Si", "4a", 0, 0, 0], ["O", "4b", 0, 0, 0.5]], "relaxed_in": "r²SCAN", "before_relaxation": {"source": "a guess, made by putting other elements into a known structure and scaling its cell", "space_group": "I-42d", "cell": {"a": 5.211, "c": 9.856}, "sites": [["Al", "8d", 0.1595, 0.25, 0.125], ["Si", "4a", 0, 0, 0], ["O", "4b", 0, 0, 0.5]]}}, "values": {"formation_energy_eV_per_atom": -0.948, "energy_above_hull_meV_per_atom": 430, "cohesive_energy_eV_per_atom": 4.62, "band_gap_eV": 0.0, "states_at_fermi_level_per_eV_per_atom": 0.05, "unenhanced_sommerfeld_coefficient_mJ_per_K2_per_mol_of_atoms": 0.12, "density_g_per_cm3": 2.63, "volume_Å3_per_atom": 15.48, "magnetic_order": "none", "dimensions_of_bonding": 3, "is_polar": false, "nearest_neighbours_Å": {"Al–O": 1.96, "Al–Si": 2.42}, "neighbours": {"Al": "2 O at 1.96 Å (131° apart) and 2 Si at 2.42 Å [AlO₂Si₂, with angles of 95, 104, 109 and 131°]", "Si": "4 Al at 2.42 Å [tetrahedron, angles 107 to 115°]", "O": "4 Al at 1.96 Å [OAl₄ tetrahedron, angles 97 to 116°]"}, "shortest_distances_of_other_pairs_Å": {"Al–Al": 2.93, "Si–Si": 3.57}, "lowest_mixture_of_other_formulas": [{"formula": "Al2O3", "space_group": "R-3c", "share_of_atoms": 0.417, "formation_energy_eV_per_atom": -3.308, "structure_is_from": "the Materials Project"}, {"formula": "Al", "share_of_atoms": 0.333}, {"formula": "Si", "share_of_atoms": 0.25}], "energy_above_that_mixture_meV_per_atom": 430}, "notes_on_the_results": {"notes": ["DFT reaches this structure both by itself and after a learned potential has taken the relaxation's first steps. No distortion of lower symmetry was looked for, except any that an order of spins or orbitals brings, so the crystal may be unstable against one.", "In a separate calculation of its elastic constants at 0 K, a strain lowered the structure's energy, so it came out mechanically unstable. These values are for it undistorted.", "The crystal's relaxation moved far from the starting structure.", "No moments survive from a start with parallel spins.", "It has no gap, as the valence and conduction bands overlap, by at least 0.42 eV.", "Its bands, in r²SCAN, touch or overlap only slightly, and that functional can close a real gap."]}, "run_times": {"relaxation_and_ground_state": ["The learned potential PET-MAD, first guess at the structure, which DFT may not use (8 atoms): 15 s on 4 vCPUs (AMD EPYC).", "r²SCAN single point, 5 runs (8 atoms): from 6 s (75 k-points, spin-polarised) to 10 s (800 k-points) on 4 vCPUs (AMD EPYC), summing to 37 s.", "r²SCAN relaxation, 3 runs (8 atoms): from 6 s (128 k-points, 2 steps) to 13 s (400 k-points, 6 steps) on 4 vCPUs (AMD EPYC), summing to 29 s.", "r²SCAN single point with band energies, 2 runs (8 atoms, 400 k-points): 8 s (bands at 13 k-points) and 13 s (bands at 153 k-points) on 4 vCPUs (AMD EPYC).", "r²SCAN single point with band energies (8 atoms, 400 k-points, bands at 549 k-points): 9 s on 16 vCPUs (AMD EPYC).", "Together these used 9.2 vCPU-minutes."]}}